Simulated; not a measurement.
{"formula": "Ag2PtIn", "space_group": "P4/mmm", "property": "Bader charges", "method": {"name": "r²SCAN, with Bader's analysis of the density", "program": "our DFT code", "known_error": "In our tests on over 100 crystals, our DFT code's and VASP's mean charges of an element differed by 0.01 e in the median, and by about 0.3 e at most, in perchlorates, where our DFT code's match a calculation with all the electrons."}, "notes": ["A Bader charge is not an oxidation state: in a salt it's usually smaller, and in an alloy it also counts how the atoms share the space.", "Our own script averages the atoms' charges, and gives any maximum of the density on a bond between two like atoms of a non-metal or metalloid to those atoms.", "Electrons between the atoms, as in an electride, count as an atom's unless the density has a maximum there.", "The values leave out spin–orbit coupling."], "structure": {"cell": {"a": 3.99, "c": 4.38}, "sites": [["Ag", "2e", 0, 0.5, 0.5], ["Pt", "1a", 0, 0, 0], ["In", "1c", 0.5, 0.5, 0]], "relaxed_in": "r²SCAN", "starting_structure": "a calculated one from the Alexandria database"}, "values": {"mean_charges_e": {"Ag": 0.01, "Pt": -0.78, "In": 0.76}, "mean_basin_volumes_Å3": {"Ag": 16.5, "Pt": 20.9, "In": 15.8}}, "ground_state": {"method": "r²SCAN", "program": "our DFT code", "energy_above_hull_meV_per_atom": 96, "magnetic_order": "none"}, "run_times": {"this_property": ["Our DFT code, r²SCAN single point with Bader charges (4 atoms, 2,880 k-points): 41 s on 4 vCPUs (Intel Xeon)."]}}